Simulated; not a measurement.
{"reaction": "BH2(SMe) → BH + MeSH", "what": "Reductive elimination of H–SMe from (methanethiolato)borane, in the gas", "ligands": {"SMe": "methanethiolato"}, "about": "Each species is calculated as one uncharged molecule in vacuum, in its lowest form found, whatever its form in a real solid, liquid or vapour. Molecules are chosen to fill series, and some have never been made.", "series": ["Reductive elimination of H–SMe from MH2(SMe), in the gas", "Reductive elimination of H–X from BH2X, in the gas"], "method": {"program": "The DFT code, in Gaussian basis sets, with all electrons and scalar relativity (X2C).", "structures": "Shapes, conformers and spins were searched with the learned potential OrbMol-v2. The lowest few of each spin were then relaxed in PBE0-D3(BJ), which also gave the harmonic vibrations. That used x2c-TZVPPall on C and H, and the energies' basis on other atoms.", "energies": "Single points on those structures, each with a search for lower electronic states, in x2c-TZVPPall (quadruple zeta from K on) with added diffuse functions, and with no counterpoise correction. Open shells are unrestricted, and so is a singlet where that lowers it. Each species has the spin that is lowest in ωB97M-V, which is the main method. ωB97M(2) is a double hybrid.", "CCSD(T)": "On restricted Hartree–Fock orbitals, in x2c-TZVPPall, plus MP2's change on going to x2c-QZVPPall with added diffuse functions. Hf to Hg instead have cc-pwCVTZ-PP and cc-pwCVQZ-PP, with core potentials. The valence is correlated, with any shells just under it, and the rest is frozen. It isn't extrapolated to a complete basis.", "thermal_terms": "An ideal gas at 1 bar, of rigid rotors with PBE0-D3(BJ)'s unscaled harmonic vibrations. The entropy of modes under about 100 cm⁻¹ is damped by Grimme's formula. Only one conformer counts, so entropies and free energies of floppy molecules are rough. All the methods share these terms, and the spin–orbit shift.", "charges_and_bond_orders": "Intrinsic charges and spin populations come from the DFT code's own form of intrinsic atomic orbitals, and bond orders are Wiberg–Mayer indices in similar orbitals.", "spin_orbit_coupling": "Only degenerate radicals' first-order lowering is counted, from their PBE0 orbitals, or for a free atom from the DFT code's built-in PBE atom."}, "check_against_measurements": "This reaction counts as unchecked, as the check had too few cases like it. On 16 measured enthalpies of reductive elimination (of H2, CH4, SiH4 or a halogen, mostly from groups 13 and 14), ωB97M-V is off by a mean of 11 kJ/mol (3.7%), and passes the marks that were set beforehand.", "check_of_the_search": "Of 139 random reactions that were searched again, with 2.5 times the effort and other random starts, 0 of 263 species and 2 of 32 saddles came out over 4 kJ/mol lower. The largest fall in a barrier was 41 kJ/mol (13%). The reaction enthalpies moved by a mean of 0.1 kJ/mol (0.04%). That leaves out 1 whose repeat hadn't ended.", "doubts": ["Some of these results are doubtful; see the notes after them."], "products_less_reactants": {"enthalpy_at_298_K_kJ_per_mol": {"ωB97M-V": 451.1, "PBE0-D3(BJ)": 477.2, "r²SCAN-D4": 479.6, "ωB97M(2)": 457.1, "CCSD(T)": 433.7}, "agreement": "The 5 values agree on its sign. They span 46 kJ/mol, or 10% of ωB97M-V's.", "its_parts_kJ_per_mol": {"ωB97M-V electronic energy": 467.1, "spin–orbit shift": 0.0, "PBE0-D3(BJ) zero-point energy": -21.8, "heating to 298 K": 5.8}, "PBE0-D3(BJ)_entropy_at_298_K_J_per_mol_K": 140, "ωB97M-V_Gibbs_energy_at_1_bar_kJ_per_mol": {"298 K": 409, "500 K": 380, "700 K": 350}, "D3(BJ)_dispersion's_part_of_PBE0's_value_kJ_per_mol": 4.2}, "barrier": {"path": "One step, in the reactant's spin, in which a hydrogen moves from the centre to the ligand, which leaves. No other mechanism was searched, and one may be faster.", "search": "It's the lowest found in 24 tries with the learned potential OrbMol-v2, refined in PBE0-D3(BJ). It was followed downhill to both sides in PBE0-D3(BJ) too.", "check_against_measurements": "This reaction counts as unchecked, as the check had too few cases like it. A check on 9 measured activation energies (of β-hydride elimination from alkyls of B, Al and Ga, and of the decay of SiH4, Si2H6 and GeH4) missed its marks, as only 5 gave a saddle in PBE0. With ωB97M-V added for such saddles, 9 of the same cases give one, and ωB97M-V is off by a mean of 10 kJ/mol (6.3%), and most on Si2H6, whose saddle lies under its products. Its changes between like molecules are 83% off, and too few are clear for a verdict.", "notes": ["In enthalpy the saddle lies below the separate products, so parting those takes more than this barrier."], "from_the_separate_reactants_to_the_saddle_without_tunnelling": {"enthalpy_at_298_K_kJ_per_mol": {"ωB97M-V": 414.3, "PBE0-D3(BJ)": 407.7, "r²SCAN-D4": 401.1, "ωB97M(2)": 422.2, "CCSD(T)": 410.7}, "agreement": "The 5 values agree on its sign. They span 21 kJ/mol, or 5% of ωB97M-V's.", "its_parts_kJ_per_mol": {"ωB97M-V electronic energy": 427.1, "spin–orbit shift": 0.0, "PBE0-D3(BJ) zero-point energy": -12.7, "heating to 298 K": 0.0}, "PBE0-D3(BJ)_entropy_at_298_K_J_per_mol_K": 4, "ωB97M-V_Gibbs_energy_at_1_bar_kJ_per_mol": {"298 K": 413, "500 K": 411, "700 K": 410}, "D3(BJ)_dispersion's_part_of_PBE0's_value_kJ_per_mol": -1.2}, "saddle_in_PBE0-D3(BJ)": {"imaginary_wavenumber_cm⁻¹": 934, "breaking": [{"bond": "B–H", "length_Å": 1.724, "order": 0.24}, {"bond": "B–S", "length_Å": 1.924, "order": 1.06}], "forming": [{"bond": "S–H", "length_Å": 1.407, "order": 0.72}], "moving_hydrogen's_intrinsic_charge_e": 0.15, "centre's_intrinsic_charge_e": -0.5, "atoms_Å": "B 0.000 0.000 0.000; H -1.640 -0.099 0.522; H 0.536 0.073 1.088; C -2.124 -1.712 -1.108; S -1.210 -1.434 0.424; H -3.178 -1.882 -0.893; H -1.697 -2.599 -1.573; H -1.963 -0.843 -1.748"}}, "rates": {"method": "Transition-state theory for this one path, with no tunnelling or recrossing. It's capped where the step or its reverse would outrun the collisions of hard spheres 5 Å across. It's the forward rate alone, in the high-pressure limit, so a small molecule at a reactor's pressure can be far slower, and a surface far faster. The rates aren't checked against measurements, and an error of 10 kJ/mol changes one 8-fold at 300 °C. The methods share their entropies, whose error can be tenfold too, and isn't in the spread.", "200 °C": {"log10_of_the_rate_per_s": {"ωB97M-V": -32.4, "PBE0-D3(BJ)": -35.2, "r²SCAN-D4": -35.4, "ωB97M(2)": -33.3, "CCSD(T)": -32.0}, "spread_across_methods_in_powers_of_ten": 3.4, "in_ωB97M-V": {"set_by": "the saddle", "ΔH_kJ_per_mol": 414, "log10_of_the_prefactor_of_exp(−ΔH/RT)_per_s": 13.3}}, "300 °C": {"log10_of_the_rate_per_s": {"ωB97M-V": -24.4, "PBE0-D3(BJ)": -26.0, "r²SCAN-D4": -26.2, "ωB97M(2)": -25.1, "CCSD(T)": -24.0}, "spread_across_methods_in_powers_of_ten": 2.2, "in_ωB97M-V": {"set_by": "the saddle", "ΔH_kJ_per_mol": 414, "log10_of_the_prefactor_of_exp(−ΔH/RT)_per_s": 13.4}}, "400 °C": {"log10_of_the_rate_per_s": {"ωB97M-V": -18.7, "PBE0-D3(BJ)": -19.5, "r²SCAN-D4": -19.7, "ωB97M(2)": -19.3, "CCSD(T)": -18.4}, "spread_across_methods_in_powers_of_ten": 1.3, "in_ωB97M-V": {"set_by": "the saddle", "ΔH_kJ_per_mol": 414, "log10_of_the_prefactor_of_exp(−ΔH/RT)_per_s": 13.5}}}, "species": [{"species": "BH2(SMe)", "name": "(methanethiolato)borane", "formula": "CH5BS", "spin": "singlet", "starts_relaxed": {"by the learned potential": 24, "by DFT, until clearly higher": 3}, "in_PBE0-D3(BJ)": {"bonds_to_the_centre": [{"ligand": "H", "count": 2, "distances_Å": {"B–H": 1.193}, "bond_order": 0.98, "relaxed_force_constant_N_per_m": 377, "ligand's_intrinsic_charge_e": 0.02}, {"ligand": "SMe", "count": 1, "distances_Å": {"B–S": 1.75}, "bond_order": 1.56, "relaxed_force_constant_N_per_m": 385, "ligand's_intrinsic_charge_e": 0.16}], "angles_degrees": {"H–B–H": [123], "H–B–S": [116, 121]}, "centre's_charge_e": {"intrinsic": -0.23, "Bader": 1.83}, "dipole_moment_D": 1.73, "highest_filled_level_eV": -7.85, "orbital_gap_eV": 6.75, "zero_point_energy_kJ_per_mol": 157.0, "entropy_at_298_K_J_per_mol_K": 285, "strongest_harmonic_infrared_bands_[cm⁻¹,km/mol]": [[853, 20], [1187, 47], [2592, 83], [2696, 79], [3071, 15]], "atoms_Å": "B 0.000 0.000 0.000; H -0.596 0.804 -0.649; H 0.929 0.283 0.691; C -1.872 -1.806 -1.133; S -0.455 -1.689 -0.014; H -2.725 -2.201 -0.585; H -1.626 -2.485 -1.947; H -2.111 -0.822 -1.531"}}, {"species": "BH", "name": "boron monohydride", "formula": "HB", "spin": "singlet", "spins_tried": ["singlet", "triplet"], "starts_relaxed": {"by the learned potential": 18, "by DFT, until clearly higher": 2}, "in_PBE0-D3(BJ)": {"bonds_to_the_centre": [{"ligand": "H", "count": 1, "distances_Å": {"B–H": 1.234}, "bond_order": 1.0, "relaxed_force_constant_N_per_m": 301, "ligand's_intrinsic_charge_e": 0.01}], "centre's_charge_e": {"intrinsic": -0.01, "Bader": 0.68}, "dipole_moment_D": 1.41, "highest_filled_level_eV": -6.81, "orbital_gap_eV": 4.51, "zero_point_energy_kJ_per_mol": 14.1, "entropy_at_298_K_J_per_mol_K": 172, "strongest_harmonic_infrared_bands_[cm⁻¹,km/mol]": [[2352, 261]], "atoms_Å": "B 0.000 0.000 0.000; H -0.679 0.553 0.870"}}, {"species": "MeSH", "name": "methanethiol", "formula": "CH4S", "smiles": "CS", "spin": "singlet"}], "notes_on_the_results": {"doubts": ["The DFT code warned of the saddle in ωB97M-V (changed spin), so that method's value is less sure.", "The DFT code warned of the saddle in ωB97M(2) (changed spin), so that method's value is less sure.", "The DFT code warned of the saddle in r²SCAN-D4 (changed spin), so that method's value is less sure.", "The DFT code warned of BH in r²SCAN-D4 (unstable start), so that method's value is less sure."]}, "run_times": ["search over shapes, conformers and spins, with the learned potential OrbMol-v2, 3 runs (2 to 8 atoms): 12 to 29 s each on 4 vCPUs (AMD EPYC).", "PBE0-D3(BJ) relaxations and vibrations, in the DFT code, 3 runs (2 to 8 atoms): 19 to 43 s each on 4 vCPUs (AMD EPYC).", "single points in four functionals, with PBE0's charges and bond orders, in the DFT code, 4 runs (2 to 8 atoms): 21 to 59 s each on 4 vCPUs (AMD EPYC).", "CCSD(T) in a triple-zeta basis, and MP2 in a quadruple-zeta one, in the DFT code, 2 runs (8 atoms): 15 to 18 s each on 8 vCPUs (AMD EPYC).", "CCSD(T) in a triple-zeta basis, and MP2 in a quadruple-zeta one, in the DFT code, 2 runs (2 to 6 atoms): 8 to 13 s each on 4 vCPUs (AMD EPYC).", "search for the saddle point, with the learned potential OrbMol-v2 (8 atoms): 100 s on 4 vCPUs (AMD EPYC).", "PBE0-D3(BJ) saddle search and vibrations, in the DFT code (8 atoms): 103 s on 4 vCPUs (AMD EPYC)."]}